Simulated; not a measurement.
{"formula": "YTiMnGe2", "space_group": "I-4m2", "property": "relaxed structure and formation energy", "method": {"name": "r²SCAN", "program": "dft", "known_error": "On magnetic metals in our tests, it missed measured formation enthalpies by 0.08 eV per atom and volumes by 2% on average. Its competing phases and elements may have used any of our builds. Put on one zero, their energies agreed within 0.13 meV per atom in nine of ten, but about one magnetic run in fifty ended in another state."}, "notes": ["A learned potential took the relaxation's first steps, and DFT finished it. No distortion of lower symmetry was looked for, except any that an order of spins or orbitals brings, so the crystal may be unstable against one.", "The hull is built from a list of measured and predicted phases of these elements, in the same method. Most of those were relaxed by a learned potential and then loosely by DFT, which in a few left the potential's cell as it was.", "In our tests the cohesive energies of 22 transition metals missed by 0.4 eV per atom on average, and a compound carries its elements' errors in proportion.", "The states at the Fermi level are averaged over about 0.1 eV.", "Our list of phases has no other structure of this formula, so none was compared.", "r²SCAN can give a metal moments that are too large, or that the real one lacks, and can choose the wrong order."], "structure": {"cell": {"a": 4.029, "c": 11.423}, "sites": [["Y", "2a", 0, 0, 0], ["Ti", "2c", 0, 0.5, 0.25], ["Mn", "2d", 0, 0.5, 0.75], ["Ge", "4e", 0, 0, 0.3894]], "relaxed_in": "r²SCAN", "before_relaxation": {"source": "a calculated one from the Alexandria database", "space_group": "I-4m2", "cell": {"a": 3.983, "c": 11.367}, "sites": [["Y", "2a", 0, 0, 0], ["Ti", "2c", 0, 0.5, 0.25], ["Mn", "2d", 0, 0.5, 0.75], ["Ge", "4e", 0, 0, 0.3886]]}}, "values": {"formation_energy_eV_per_atom": -0.685, "energy_above_hull_meV_per_atom": 54, "cohesive_energy_eV_per_atom": 4.64, "band_gap_eV": 0.0, "states_at_fermi_level_per_eV_per_atom": 0.44, "unenhanced_sommerfeld_coefficient_mJ_per_K2_per_mol_of_atoms": 1.03, "density_g_per_cm3": 6.04, "volume_Å3_per_atom": 18.54, "magnetic_order": "antiferromagnetic", "kind_of_order_is_decided_in_this_method": true, "net_moment_μB_per_formula_unit": 0.0, "dimensions_of_bonding": 3, "is_polar": false, "nearest_neighbours_Å": {"Ge–Ge": 2.53, "Mn–Ge": 2.57, "Ti–Ge": 2.57, "Y–Ge": 3.12}, "neighbours": {"Y": "8 Ge at 3.12 Å, 4 Ti at 3.49 Å and 4 Mn at 3.49 Å", "Ti": "4 Ge at 2.57 Å, 4 Mn at 2.85 Å and 4 Y at 3.49 Å", "Mn": "4 Ge at 2.57 Å, 4 Ti at 2.85 Å and 4 Y at 3.49 Å", "Ge": "1 Ge at 2.53 Å, 2 Ti at 2.57 Å, 2 Mn at 2.57 Å and 4 Y at 3.12 Å"}, "lowest_mixture_of_other_formulas": [{"formula": "TiMnGe", "space_group": "P-62m", "share_of_atoms": 0.6, "formation_energy_eV_per_atom": -0.582, "structure_is_from": "the Materials Project"}, {"formula": "YGe", "space_group": "Cmcm", "share_of_atoms": 0.4, "formation_energy_eV_per_atom": -0.977, "structure_is_from": "the Materials Project"}], "energy_above_that_mixture_meV_per_atom": 54}, "notes_on_the_results": {"notes": ["The formation energy is relative to hcp Y (ferromagnetic in r²SCAN, unlike the real metal; the moments lower that metal by about 40 meV per Y atom), ω-Ti (lower in r²SCAN than its usual form), antiferromagnetic δ-Mn (lower in r²SCAN than its usual form) and diamond Ge."]}, "run_times": {"relaxation_and_ground_state": ["The learned potential PET-OMat, first guess at the structure, which DFT may not use (5 atoms): 7 s on 4 vCPUs (AMD EPYC).", "r²SCAN single point, 2 runs (5 atoms, spin-polarised): 18 s (100 k-points) and 23 s (400 k-points, light settings) on 4 vCPUs (AMD EPYC).", "r²SCAN relaxation, 2 runs (spin-polarised): 14 s (5 atoms, 512 k-points, 6 steps) and 19 s (10 atoms, 196 k-points, 5 steps) on 16 vCPUs (AMD EPYC).", "r²SCAN single point, 7 runs (spin-polarised): from 11 s (5 atoms, 400 k-points, light settings) to 41 s (10 atoms, 432 k-points) on 4 vCPUs (AMD EPYC), summing to 2.4 min.", "r²SCAN single point, 3 runs (spin-polarised, light settings): from 15 s (20 atoms, 98 k-points) to 32 s (20 atoms, 144 k-points) on 16 vCPUs (AMD EPYC), summing to 64 s.", "r²SCAN single point with band energies (10 atoms, 432 k-points, bands at 115 k-points, spin-polarised): 27 s on 16 vCPUs (AMD EPYC).", "Together these used 46 vCPU-minutes."]}}